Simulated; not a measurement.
{"formula": "AuSnIrSe3", "space_group": "Cmcm", "property": "Mössbauer parameters", "of": {"nucleus": "193Ir"}, "method": {"name": "r²SCAN", "program": "dft", "known_error": "These runs use's own PAW data, which differ from the ground state's."}, "notes": ["Spin–orbit coupling is left out, which can move the gradients at and beside Au, Sn and Ir. In our tests it moved some heavy elements' by next to nothing, and Bi's in Bi₂Se₃ by over half."], "values": {"sites": {"Ir": {"isomer_shift_mm_per_s": -0.99, "quadrupole_splitting_mm_per_s": 2.27, "Vzz_1e21_V_per_m2": 13.6, "asymmetry": 0.72, "Vzz_axis": "at 23° to its shortest bond (to Se)"}}}, "structure": {"cell": {"a": 3.79, "b": 15.283, "c": 9.627}, "sites": [["Au", "4c", 0, 0.3065, 0.25], ["Sn", "4c", 0, 0.6759, 0.25], ["Ir", "4a", 0, 0, 0], ["Se", "4c", 0, 0.0457, 0.25], ["Se", "8f", 0, 0.3935, 0.0241]], "relaxed_in": "r²SCAN", "starting_structure": "a calculated one from the Open Quantum Materials Database"}, "ground_state": {"method": "r²SCAN", "program": "dft", "energy_above_hull_meV_per_atom": 116, "magnetic_order": "none"}, "notes_on_the_results": {"notes": ["The parameters are for atoms at rest. Velocities are for the γ ray of 73 keV. The splitting has the sign of eQVzz, for the ground level's tabulated quadrupole moment Q of +751 mb (Stone, IAEA, INDC(NDS)-0833, 2021).", "By Löwdin's projections in the DFT code, Ir's d orbitals hold 7.93 electrons, and dxy + dx²−y² − (dxz + dyz)/2 − dz² is +0.01, with z along the axis of Vzz. These counts move charge from anions to cations, so they compare only between sites with like neighbours, and to about 0.03 electron. A positive imbalance makes Vzz more positive, but uneven p orbitals, which aren't counted, often outweigh it.", "The isomer shift is against Ir metal, from the density at the nucleus by a straight line that is fitted to the measured shifts of 7 sites. So few sites make the known error itself unsure, and five of them are complex ions, which we calculated in salts of our own choice."]}, "run_times": {"this_property": ["r²SCAN single point with electric field gradients (12 atoms, 864 k-points): 86 s on 4 vCPUs (Intel Xeon).", "r²SCAN single point with electric field gradients on a coarser k-mesh as a check (12 atoms, 320 k-points): 49 s on 4 vCPUs (Intel Xeon).", "r²SCAN single point (12 atoms, 320 k-points): 20 s on 16 vCPUs (AMD EPYC).", "Together these used 14 vCPU-minutes."]}}